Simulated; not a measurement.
{"formula": "CdAlSbSe", "space_group": "R3m", "property": "Seebeck coefficient against doping and temperature", "of": {"carriers": "holes"}, "method": {"name": "Boltzmann equation at a constant relaxation time, on r²SCAN's bands with spin–orbit coupling and without rVV10", "program": "The DFT code and BoltzTraP2 26.3.1", "known_error": "In our tests on 18 doped crystals with gaps under 1 eV in r²SCAN, it missed 76 measured coefficients by 24 μV/K in the median, and nine in ten by under 100."}, "notes": ["BoltzTraP2 interpolated the bands from 133 k-points that symmetry leaves distinct, and misses further points near the edges by about 1 meV.", "Each mass is that of one parabolic band with as many holes and the same conductivity or Seebeck coefficient. Those are of the holes alone, and count the undoped crystal's own among them.", "The values without an axis are for grains of all orientations side by side.", "While one sign of carrier conducts, the coefficient depends on how the relaxation time changes with energy, and not on its length. The second set of values has scattering in proportion to the density of states, which in doped crystals missed measurements by more, nearly always falling short, and sometimes had the wrong sign.", "Doping only moves the Fermi level in the static crystal's bands, which is crude at 10²¹ per cm³. Phonon drag and polarons are left out, and whether the crystal can be so doped or so heated isn't calculated.", "The remaining notes are on the crystal's structure and ground state.", "Without spin–orbit coupling, a narrow gap in r²SCAN+rVV10 of a compound of Sb, Te, Hg or Tl can be too wide as well as too narrow.", "With spin–orbit coupling a gap in r²SCAN+rVV10 is usually too narrow, so it needn't be nearer the real one than the gap without."], "caution": "Some of these results are doubtful; see the notes after them.", "values": {"net_doping_per_cm3": [1e+18, 1e+19, 1e+20, 1e+21], "seebeck_coefficient_microvolt_per_K": {"300 K": [363, 181, 71, 28], "600 K": [480, 288, 135, 55], "900 K": [472, 362, 190, 80]}, "seebeck_coefficient_with_scattering_by_density_of_states_microvolt_per_K": {"300 K": [292, 114, 13, 9], "600 K": [392, 202, 53, 18], "900 K": [122, 261, 97, 28]}, "seebeck_coefficient_by_axis_microvolt_per_K": {"a": {"300 K": [362, 181, 71, 27], "600 K": [480, 288, 135, 54], "900 K": [503, 362, 189, 79]}, "c": {"300 K": [374, 191, 68, 30], "600 K": [485, 294, 135, 61], "900 K": [101, 362, 197, 101]}}, "conductivity_over_relaxation_time_1e18_per_ohm_m_s": {"300 K": [0.099, 0.91, 6.1, 34], "600 K": [0.073, 0.7, 5.6, 34], "900 K": [0.064, 0.57, 5.0, 34]}, "conductivity_over_relaxation_time_by_axis_1e18_per_ohm_m_s": {"a": {"300 K": [0.14, 1.3, 8.7, 49], "600 K": [0.1, 1.0, 7.9, 48], "900 K": [0.088, 0.81, 7.1, 47]}, "c": {"300 K": [0.014, 0.13, 0.99, 6.0], "600 K": [0.011, 0.11, 0.88, 6.0], "900 K": [0.015, 0.09, 0.79, 6.0]}}, "undoped_seebeck_coefficient_microvolt_per_K": {"600 K": -276, "900 K": -214}, "undoped_seebeck_coefficient_with_scattering_by_density_of_states_microvolt_per_K": {"600 K": -590, "900 K": -419}, "undoped_seebeck_coefficient_by_axis_microvolt_per_K": {"a": {"600 K": -91, "900 K": -81}, "c": {"600 K": -679, "900 K": -491}}, "undoped_conductivity_over_relaxation_time_1e18_per_ohm_m_s": {"600 K": 0.0018, "900 K": 0.036}, "undoped_conductivity_over_relaxation_time_by_axis_1e18_per_ohm_m_s": {"a": {"600 K": 0.0018, "900 K": 0.037}, "c": {"600 K": 0.0017, "900 K": 0.035}}, "undoped_carriers_of_each_sign_per_cm3": {"600 K": 6900000000000000.0, "900 K": 1.6e+17}, "fermi_level_below_the_valence_band_top_eV": {"300 K": [-0.04, 0.03, 0.15, 0.45], "600 K": [-0.16, -0.03, 0.13, 0.45], "900 K": [-0.3, -0.12, 0.09, 0.43]}, "conductivity_mass_in_electron_masses": {"300 K": [0.29, 0.31, 0.46, 0.82], "600 K": [0.39, 0.4, 0.51, 0.82], "900 K": [0.48, 0.49, 0.57, 0.84]}, "seebeck_mass_in_electron_masses": {"300 K": [0.36, 0.38, 0.52, 0.92], "600 K": [0.45, 0.46, 0.57, 0.92], "900 K": [0.55, 0.56, 0.63, 0.93]}, "highest_power_factor_over_relaxation_time_1e10_W_per_m_K2_s": {"300 K": 3.2, "600 K": 10, "900 K": 22}, "doping_at_that_power_factor_per_cm3": {"300 K": 2e+19, "600 K": 2e+20, "900 K": 1e+21}, "seebeck_coefficient_at_that_power_factor_microvolt_per_K": {"300 K": 128, "600 K": 104, "900 K": 82}, "with_a_coefficient_of_at_least_100_microvolt_per_K": {"highest_power_factor_over_relaxation_time_1e10_W_per_m_K2_s": {"900 K": 21}, "doping_at_that_power_factor_per_cm3": {"900 K": 6e+20}, "seebeck_coefficient_at_that_power_factor_microvolt_per_K": {"900 K": 101}}, "gap_of_these_bands_eV": 0.74}, "structure": {"cell": {"a": 4.331, "c": 21.153}, "sites": [["Cd", "3a", 0, 0, 0], ["Al", "3a", 0, 0, 0.4951], ["Sb", "3a", 0, 0, 0.8693], ["Se", "3a", 0, 0, 0.3805]], "relaxed_in": "r²SCAN+rVV10", "starting_structure": "a calculated one, made by putting other elements into a structure from the Materials Project or the Crystallography Open Database and relaxing it with the learned potential PET-OMat"}, "ground_state": {"method": "r²SCAN+rVV10", "program": "dft", "energy_above_hull_meV_per_atom": 0, "magnetic_order": "none"}, "notes_on_the_results": {"notes": ["The undoped crystal's own electrons and holes change the coefficient by 10 μV/K or more up to 10¹⁸ per cm³ at 900 K, and the second set's often at heavier doping and lower temperature too. Those values hang on the gap, and on giving electrons and holes the same relaxation time. r²SCAN usually makes a gap too narrow. HSE06 gives these bands a gap of 1.06 eV.", "The bands have a gap of 0.74 eV, against a gap of 0.93 eV without spin–orbit coupling.", "Within 0.3 eV of their top, the valence bands have maxima at Γ (one valley) and at Γ (one valley, 0.29 eV lower).", "The undoped values hang on the gap, and the coefficient above all on the assumption that electrons and holes have the same relaxation time. At 600 K they hold only for a perfect crystal, since a real one's defects can outnumber so few carriers. At 300 K the gap is too wide for the sums to give them.", "The highest power factor is sought among the dopings of 10¹⁷ to 10²¹ per cm³ that give the coefficient the carriers' own sign, and leave the Fermi level within 0.5 eV of the gap. At 900 K its coefficient is under 100 μV/K in size, so the carriers' own conduction of heat would leave a poor thermoelectric."]}, "run_times": {"this_property": ["r²SCAN single point, 2 runs (4 atoms): 7 s (108 k-points) and 8 s (392 k-points) on 4 vCPUs (AMD EPYC).", "r²SCAN single point with band energies, 4 runs (4 atoms, 196 k-points): from 14 s (bands at 12 k-points) to 16 s (bands at 150 k-points) on 4 vCPUs, summing to 59 s.", "r²SCAN+SOC single point with band energies, 3 runs (4 atoms, 196 k-points): from 19 s (bands at 11 k-points) to 32 s (bands at 48 k-points) on 4 vCPUs (AMD EPYC), summing to 78 s.", "r²SCAN+SOC single point with band energies (4 atoms, 196 k-points, bands at 56 k-points): 10 s on 16 vCPUs (AMD EPYC).", "BoltzTraP2, band interpolation and Boltzmann transport (4 atoms, 8 bands, 133 irreducible k-points): 12 s on 4 vCPUs (Intel Xeon).", "BoltzTraP2, band interpolation and search for valleys (4 atoms, 8 bands, 133 irreducible k-points): 12 s on 4 vCPUs (Intel Xeon).", "Together these used 14 vCPU-minutes."]}}